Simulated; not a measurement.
{"formula": "C10H6N4O4S2", "space_group": "P2_1/c", "property": "effective masses", "method": {"name": "r²SCAN+rVV10 without spin–orbit coupling or phonons, as the bare bands' conductivity masses, averaged over each edge's carriers at 300 K", "program": "The DFT code and BoltzTraP2 26.3.1", "known_error": "We have no test on crystals of molecules or on bands as narrow as its electrons', whose masses depend strongly on the functional, and whose real carriers often hop as small polarons."}, "notes": ["A carrier's mass is the harmonic mean over directions.", "The distance to the next band is the least at one k-point, among the states within 0.1 eV of the edge.", "A density-of-states mass gives the effective density of states at 300 K, and can lie under the conductivity mass where a band isn't parabolic.", "Values are capped at 50 mₑ. A heavier mass is only rough, and the interpolation's noise can make it far too light.", "Coordinates of k are in the reciprocal axes of the conventional cell."], "caution": "The crystal's structure or ground state is in some doubt; see the notes after the results.", "structure": {"cell": {"a": 5.117, "b": 6.039, "c": 18.602, "beta": 105.33}, "sites": [["C", "4e", 0.04, 0.1553, 0.3602], ["C", "4e", 0.0476, 0.7372, 0.0794], ["C", "4e", 0.0748, 0.0372, 0.673], ["C", "4e", 0.2738, 0.1366, 0.6453], ["C", "4e", 0.3533, 0.0428, 0.5862], ["H", "4e", 0.0145, 0.1094, 0.7192], ["H", "4e", 0.1937, 0.2418, 0.3408], ["H", "4e", 0.5081, 0.12, 0.5645], ["O", "4e", 0.3075, 0.0712, 0.2261], ["O", "4e", 0.4126, 0.5847, 0.3432], ["N", "4e", 0.2405, 0.6426, 0.0533], ["N", "4e", 0.3977, 0.1606, 0.1783], ["S", "4e", 0.1155, 0.0235, 0.9627]], "relaxed_in": "r²SCAN+rVV10", "starting_structure": "a measured one from the Crystallography Open Database"}, "values": {"electron_mass_mₑ": 3.2, "electron_masses_by_direction_mₑ": {"at 5° from a": 3.0, "along b": 3.0, "at 5° from the normal to the ab plane": 3.7}, "electron_density_of_states_mass_mₑ": 2.6, "effective_density_of_conduction_states_at_300_K_per_cm3": 1.1e+20, "conduction_bottom_at": "zone-boundary point k = (0.5, 0, 0)", "distance_to_the_next_conduction_band_eV": 0.0, "hole_mass_mₑ": 1.9, "hole_masses_by_direction_mₑ": {"along b": 1.1, "along a": 1.5, "normal to the ab plane": "over 50"}, "hole_density_of_states_mass_mₑ": 3.3, "effective_density_of_valence_states_at_300_K_per_cm3": 1.5e+20, "valence_top_at": "zone-boundary point k = (0.5, 0, 0)", "distance_to_the_next_valence_band_eV": 0.0}, "ground_state": {"method": "r²SCAN+rVV10", "program": "dft", "energy_above_hull_meV_per_atom": 475, "magnetic_order": "none"}, "notes_on_the_results": {"notes": ["Holes, whose edge lies at the zone-boundary point k = (0.5, 0, 0): 1.10 mₑ along b, 1.50 along a and 3400 normal to the ab plane, with a harmonic mean of 1.90. Their density-of-states mass, with all bands and valleys, is 3.33 mₑ. Two bands meet at the edge, to within 5 meV.", "The remaining notes are on the crystal's structure and ground state.", "Its volume ends 7% smaller than in the measured structure from which it began. The calculation leaves out thermal and zero-point expansion.", "In our tests on crystals of molecules, so narrow a gap in r²SCAN+rVV10 was typically 25 to 40% narrower than HSE06's, which may itself be too narrow."]}, "run_times": {"this_property": ["r²SCAN+rVV10 single point with band energies, 6 runs (52 atoms, 18 k-points): from 7 s (bands at 12 k-points) to 67 s (bands at 320 k-points) on 16 vCPUs, summing to 3.5 min.", "BoltzTraP2, band interpolation and Boltzmann transport (52 atoms, 6 bands, 405 irreducible k-points): 12 s on 4 vCPUs (AMD EPYC).", "Together these used 57 vCPU-minutes."]}}